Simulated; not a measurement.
{"fragment": "Zr(MeCp)2", "formula": "ZrC12H14", "abbreviations": {"MeCp": "methylcyclopentadienyl, C6H7"}, "face": "ZrSi₂(021)", "about": "Part of a network of reactions for the thermal atomic layer deposition of ZrSi2 on itself. The slab was cut from the crystal at rev-vdW-DF2's lattice (a = 3.698, b = 14.789, c = 3.674 Å), and is 8.9 Å thick, with its lowest 56% of atoms held and Si outermost. In rev-vdW-DF2 it had the lowest surface energy, by only 2.8%, of 36 endings of 9 low-index faces that aren't polar, each in its smallest cell, at chemical potentials midway between those of the film's equilibria with its two neighbouring solids. In rev-vdW-DF2's tests of this slab with Cl, CO and an adatom, a finer k-mesh than the energies' moved an energy of adsorption by up to 0.02 eV (1.3%), a wider cell (where the site was the same) by 0.03 eV (2.3%), and more held layers by 0.10 eV (7.1%), where the percentages are of those energies' mean size. By rev-vdW-DF2's static energies this ending would take up more Si even at the film's Si-poor limit, so a lone fragment here binds to a face that would probably be partly covered.", "method": "Plane-wave PAW DFT. rev-vdW-DF2 made the structures and vibrations, from starts that learned potentials proposed, and r²SCAN+rVV10, optB88-vdW and RPBE are single points on those structures. optB88-vdW is close kin to rev-vdW-DF2, so their agreement shows little, and RPBE has no dispersion, so it binds large fragments too weakly. A star marks what is adsorbed. Each fragment is alone in its cell on a clean face, where a film that grows is crowded and rough. Energies are electronic, with no zero-point energy unless they say so. The slab is Zr30Si60, with its lowest 50 atoms held, in a cell of 1.53 nm² by 27.5 Å, with a dipole correction. Its k-mesh is 2×2 shifted for structures and 2×2 shifted for energies, which are extrapolated from a Gaussian smearing of 0.2 eV. Each energy had a search for lower electronic states. rev-vdW-DF2's also tested for a magnet, and the other methods have spin only where it found one. Free molecules and solids were relaxed in rev-vdW-DF2 too, in cells and meshes of their own, and each method has one cutoff for them and the slab. Atoms count as bonded within 1.22 times the sum of their covalent radii plus 0.1 Å, and hollows of different stacking aren't told apart. Wavenumbers are with the slab held still, so by the reduced mass the stretch of a bond to one of its atoms is too low, by up to about half where that atom is much the lighter.", "search": "The learned potential PET-MAD relaxed 112 starts, which were made by docking it at random sites. It then tried 96 changes to the lowest. Another learned potential relaxed 144 more starts. DFT relaxed 4 of the proposed structures.", "known_errors": ["Against 9 binding energies of H, O and small molecules on Ru, Rh and Ir, derived from measurements, the mean absolute error was 0.33 eV (29% of the mean size) in rev-vdW-DF2, 0.49 (43%) in r²SCAN+rVV10, 0.33 (29%) in optB88-vdW and 0.29 (25%) in RPBE. In rev-vdW-DF2, all of them were too strong. RPBE's error is mostly that of NH₃ and two alkanes, which it binds too weakly or not at all. In rev-vdW-DF2, 7 differences between them of over 0.2 eV (0.61 on average) were 25% off, and 100% had the right sign. So rev-vdW-DF2 missed our pass mark (0.2 eV and 25%, with differences under 50% off and 85% right in sign). Trends between faces are barely tested. No measured case had a halogen, a precursor or a large ligand, or was on Mo or a compound.", "In all 26 whole reactions that were checked against tabulated enthalpies (of metal halides, carbonyls and RuO₄), all four methods put the way from the gaseous precursor to the film too far uphill, by a mean 1.6 to 1.9 eV a molecule (47% to 57% of the mean size). Their spread doesn't show this error, and how it's shared among the steps is unknown.", "A random 75 early fragments were searched again, about three times as hard and from another seed. In rev-vdW-DF2 that found a state over 0.1 eV lower (3% of a mean formation energy) in 6 of them, by at most 0.8 eV. The larger ones among them had had about 50 to 65 starts on PET-MAD, where later ones have 112."], "first_starts_that_became_something_else_on_PET-MAD": {"Zr(cyclo[C(CH3)CHCCHCH])(MeCp)* + H*": 1}, "formation_energy_eV": {"reaction": "Zr(solid) + 12 CH4(g) → Zr(MeCp)2* + 17 H2(g)", "rev-vdW-DF2": 8.86, "r²SCAN+rVV10": 10.17, "optB88-vdW": 8.74, "RPBE": 12.18, "range": "3.44 eV, 34% of their mean size (1.43 eV without RPBE)", "signs": "agree"}, "in_rev-vdW-DF2": {"bonded": "Zr to 2 Si and 2 Zr", "bonds_to_the_slab_Å": {"Zr1–Si(s)": [2.73, 2.76], "Zr1–Zr(s)": [3.53, 3.77]}, "own_bonds_Å": {"Zr1–C6": 2.57, "C2–C6": 1.5, "Zr1–C7": 2.51, "C6–C7": 1.42, "Zr1–C9": 2.49, "C7–C9": 1.43, "Zr1–C11": 2.52, "C9–C11": 1.41, "Zr1–C13": 2.54, "C6–C13": 1.43, "C11–C13": 1.42, "Zr1–C19": 2.53, "C15–C19": 1.5, "Zr1–C20": 2.52, "C19–C20": 1.42, "Zr1–C22": 2.5, "C20–C22": 1.42, "Zr1–C24": 2.56, "C22–C24": 1.42, "Zr1–C26": 2.55, "C19–C26": 1.43, "C24–C26": 1.42}, "bader_charge_e": 0.65, "bader_charges_e": {"Zr1": 1.66, "C2": 0.04, "C6": -0.11, "C7": -0.15, "C9": -0.15, "C11": -0.15, "C13": -0.19, "C15": 0.04, "C19": -0.12, "C20": -0.13, "C22": -0.17, "C24": -0.16, "C26": -0.21}, "work_function_eV": {"clean": 4.93, "with_it": 3.81}, "d_band_centre_of_the_bonded_atoms_when_clean_eV": 1.3, "largest_move_of_a_slab_atom_Å": 0.24, "wavenumbers_cm-1": "49 52 63 72 77 84 96 99 114 138 157 176 203 254 272 298 322 327 340 344 348 588 594 596 599 619 622 771 777 790 796 830 833 835 850 877 879 925 928 961 961 1006 1008 1010 1011 1031 1035 1057 1063 1210 1212 1223 1230 1328 1338 1362 1363 1371 1383 1386 1390 1417 1423 1437 1439 1472 1477 2925 2931 2978 2984 3009 3011 3034 3081 3100 3120 3125 3127 3139 3143", "poses_and_their_eV_above_it_on_the_structures_mesh": [["Zr to 2 Si and 2 Zr", 0.0], ["Zr to 2 Si and 2 Zr; C to 1 Zr; H to 1 Zr", 0.09]], "structure_Å": "Zr1 0.00 0.00 2.03; C2 3.52 -0.01 3.00; H3 3.45 -0.99 3.50; H4 3.84 -0.17 1.96; H5 4.32 0.56 3.49; C6 2.23 0.73 3.07; C7 1.26 0.63 4.10; H8 1.31 -0.08 4.93; C9 0.26 1.62 3.90; H10 -0.60 1.80 4.54; C11 0.59 2.35 2.73; H12 0.05 3.19 2.31; C13 1.79 1.79 2.22; H14 2.36 2.20 1.38; C15 -3.32 0.48 3.30; H16 -4.20 0.01 3.75; H17 -3.64 0.96 2.36; H18 -2.98 1.28 3.98; C19 -2.25 -0.54 3.05; C20 -1.27 -0.99 3.97; H21 -1.12 -0.59 4.97; C22 -0.52 -2.04 3.37; H23 0.31 -2.58 3.83; C24 -1.09 -2.32 2.11; H25 -0.80 -3.13 1.44; C26 -2.14 -1.38 1.90; H27 -2.86 -1.37 1.08; Zr(s) 1.24 1.34 -1.27; Zr(s) -1.15 -1.33 -1.04; Si(s) 1.54 -1.22 0.09; Si(s) -1.33 1.37 0.07"}, "run_times": ["a search for a fragment's poses with the learned potential PET-MAD (117 atoms): 1,106 s on 16 vCPUs (AMD EPYC).", "relaxations with a learned potential, and not DFT (117 atoms): 45 s on one shared H100.", "rev-vdW-DF2 relaxation of a slab, 5 runs (90 to 117 atoms): 52 to 3,160 s each on 16 vCPUs (AMD EPYC, Intel Xeon).", "rev-vdW-DF2 single point on a slab, with a search for lower electronic states, 3 runs (90 to 117 atoms): 38 to 296 s each on 16 vCPUs (AMD EPYC, Intel Xeon).", "r²SCAN+rVV10 single point on a slab, with a search for lower electronic states, 2 runs (90 to 117 atoms): 129 to 266 s each on 16 vCPUs (AMD EPYC, Intel Xeon).", "optB88-vdW single point on a slab, with a search for lower electronic states, 2 runs (90 to 117 atoms): 42 to 60 s each on 16 vCPUs (AMD EPYC, Intel Xeon).", "RPBE single point on a slab, with a search for lower electronic states, 2 runs (90 to 117 atoms): 31 to 39 s each on 16 vCPUs (AMD EPYC).", "rev-vdW-DF2 force constants of an adsorbate by finite differences in the DFT code, 5 runs (117 atoms): 473 to 1,787 s each on 16 vCPUs (AMD EPYC, Intel Xeon)."]}